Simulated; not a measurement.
{"formula": "C9H3FMn2O6", "space_group": "C2/c", "property": "altermagnetism and spin splitting", "method": {"name": "r²SCAN+rVV10", "program": "dft", "known_error": "Its classing of a given order agreed with a second analysis for all 137 antiferromagnets in our tests, and r²SCAN overstated the largest splitting by 40% in the one metal that we set against photoemission (Yang et al., arXiv:2405.12575)."}, "notes": ["These values belong to the calculated collinear order, which may well not be the real one, and another order would have others.", "In the calculated order, spins are opposed in all of the Mn–Mn pairs at 3.36 Å and in none at 3.63 Å. The real crystal's pattern can be another.", "The remaining notes are on the crystal's structure and ground state.", "Without a U, the gap in r²SCAN+rVV10 of a compound with moments on an open d shell can be several times too narrow.", "r²SCAN+rVV10 can choose the wrong magnetic order, or give one to a crystal that really has none."], "caution": "Some of these results are doubtful; see the notes after them.", "values": {"is_altermagnet": true, "largest_spin_moment_within_a_sphere_μB": 4.09, "wave_type": "d", "mean_splitting_in_the_top_1_eV_of_filled_states_eV": 0.018, "mean_splitting_in_the_bottom_1_eV_of_empty_states_eV": 0.014, "largest_splitting_in_those_filled_states_eV": 0.08, "is_clearly_below_other_sorts_of_order": false, "best_other_order_less_best_altermagnet_meV_per_magnetic_atom": 0.0}, "structure": {"cell": {"a": 10.499, "b": 19.202, "c": 5.183, "beta": 114.97}, "sites": [["Mn", "8f", 0.154, 0.0556, 0.1281], ["H", "4e", 0, 0.5399, 0.25], ["H", "8f", 0.1546, 0.2665, 0.1829], ["C", "4e", 0, 0.5964, 0.25], ["C", "4e", 0, 0.7408, 0.25], ["C", "4e", 0, 0.8186, 0.25], ["C", "8f", 0.0875, 0.2952, 0.9944], ["C", "8f", 0.0911, 0.3676, 0.9902], ["C", "8f", 0.1927, 0.4084, 0.2344], ["O", "8f", 0.0767, 0.1513, 0.979], ["O", "8f", 0.2199, 0.3916, 0.4837], ["O", "8f", 0.2519, 0.0392, 0.8357], ["F", "4e", 0, 0.0131, 0.25]], "relaxed_in": "r²SCAN+rVV10", "starting_structure": "a measured one from the Crystallography Open Database"}, "ground_state": {"method": "r²SCAN+rVV10", "program": "dft", "energy_above_hull_meV_per_atom": 166, "magnetic_order": "antiferromagnetic"}, "notes_on_the_results": {"notes": ["It is an altermagnet, of d-wave type. No translation or inversion takes one spin's atoms to the other's, but a twofold rotation does. So the two spins' bands are split, with a sign that changes across two surfaces through Γ. Of the orders that were searched, the best that isn't an altermagnet lies within 0.5 meV per Mn of it, which is too close to rank. That compares the best order of each sort on the structure and k-points of the search's rougher runs, and so leaves out what each gains by relaxing. The two oppose about the same shares of the near pairs of spins, so a list of orders by those shares may show them as one. An order that alternates from cell to cell is no altermagnet. For each of the 5 distinct ways to double the cell, the one that is most like this order was also run, with no atom moved from this order's own relaxed structure. The lowest of those, which alternates across the (110) planes, lies within 0.5 meV per Mn of it, which is too close to rank. The energy that is given for the best other order counts the lowest of the doubled cells too.", "The splittings leave out spin–orbit coupling, and are between each band and the same band of the other spin at its k-point. A mean splitting is over a mesh of 251 k-points that is skewed to keep off the planes where symmetry allows no splitting. The largest splitting found in the top 1 eV of the filled states is 0.080 eV, between −0.26 and −0.18 eV from the valence top, at the zone-boundary point k = (0.5, 0.5, −0.5). Bands are paired in order of energy, which understates a splitting where they cross. Here k is in the reciprocal axes of the conventional cell."]}, "run_times": {"this_property": ["r²SCAN+rVV10 single point with band energies (42 atoms, 80 k-points, bands at 125 k-points, spin-polarised): 77 s on 16 vCPUs (AMD EPYC).", "r²SCAN+rVV10 single point, 6 runs (spin-polarised): from 30 s (42 atoms, 72 k-points) to 60 s (84 atoms, 36 k-points) on 16 vCPUs (AMD EPYC), summing to 4.4 min.", "Together these used 91 vCPU-minutes."]}}